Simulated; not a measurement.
{"formula": "BaIn2P2", "space_group": "P2/m", "property": "effective masses", "method": {"name": "r²SCAN+rVV10 without spin–orbit coupling or phonons, as the bare bands' conductivity masses, averaged over each edge's carriers at 300 K", "program": "The DFT code and BoltzTraP2 26.3.1", "known_error": "In our tests against HSE06 with spin–orbit coupling, r²SCAN's mean masses were 8% off for the electrons of 12 semiconductors and 13% off for the holes of nine, which were mostly too light."}, "notes": ["A carrier's mass is the harmonic mean over directions.", "The distance to the next band is the least at one k-point, among the states within 0.1 eV of the edge.", "Coordinates of k are in the reciprocal axes of the conventional cell."], "caution": "The crystal's structure or ground state is in some doubt; see the notes after the results.", "values": {"electron_mass_mₑ": 0.28, "electron_masses_by_direction_mₑ": {"along b": 0.21, "at 13° from the normal to the bc plane": 0.27, "at 13° from c": 0.41}, "electron_density_of_states_mass_mₑ": 0.27, "effective_density_of_conduction_states_at_300_K_per_cm3": 3.5e+18, "conduction_bottom_at": "zone-boundary point k = (0.5, 0, −0.5)", "distance_to_the_next_conduction_band_eV": 0.04, "hole_mass_mₑ": 0.45, "hole_masses_by_direction_mₑ": {"at 19° from a": 0.21, "along b": 0.72, "at 19° from the normal to the ab plane": 2.2}, "hole_density_of_states_mass_mₑ": 0.61, "effective_density_of_valence_states_at_300_K_per_cm3": 1.2e+19, "valence_top_at": "zone-boundary point k = (0.5, 0, −0.5)", "distance_to_the_next_valence_band_eV": 0.16}, "structure": {"cell": {"a": 10.124, "b": 4.18, "c": 13.062, "beta": 96.04}, "sites": [["Ba", "1a", 0, 0, 0], ["Ba", "1g", 0.5, 0, 0.5], ["Ba", "2n", 0.182, 0.5, 0.2883], ["In", "2m", 0.119, 0, 0.5715], ["In", "2m", 0.3914, 0, 0.0594], ["In", "2n", 0.2043, 0.5, 0.8351], ["In", "2n", 0.4182, 0.5, 0.7253], ["P", "2m", 0.0608, 0, 0.7647], ["P", "2m", 0.4246, 0, 0.2612], ["P", "2n", 0.2332, 0.5, 0.0349], ["P", "2n", 0.2717, 0.5, 0.5423]], "relaxed_in": "r²SCAN+rVV10", "starting_structure": "a calculated one from the Open Quantum Materials Database"}, "ground_state": {"method": "r²SCAN+rVV10", "program": "dft", "energy_above_hull_meV_per_atom": 0, "magnetic_order": "none"}, "notes_on_the_results": {"notes": ["The remaining notes are on the crystal's structure and ground state.", "At its size, the gap in r²SCAN+rVV10 is typically 20 to 40% too narrow, by our tests, and can be under half the real one."]}, "run_times": {"this_property": ["r²SCAN+rVV10 single point with band energies, 6 runs (20 atoms, 20 k-points): from 16 s (bands at 33 k-points) to 65 s (bands at 320 k-points) on 16 vCPUs (Intel Xeon), summing to 4.2 min.", "BoltzTraP2, band interpolation and Boltzmann transport (20 atoms, 7 bands, 714 irreducible k-points): 26 s on 4 vCPUs (AMD EPYC).", "Together these used 69 vCPU-minutes."]}}